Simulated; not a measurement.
{"fragment": "Al(CH3)3", "formula": "AlC3H9", "covered_by": "CH3*, 8 in the cell, or 7.2 a nm²", "face": "Mo(321)", "about": "Part of a network of reactions for the thermal atomic layer deposition of Mo on itself. The slab was cut from the crystal at rev-vdW-DF2's lattice (a = 3.149 Å), and is 8.2 Å thick, with its lowest 45% of atoms held. It has narrow (110) terraces, between close-packed steps. In rev-vdW-DF2's tests of this slab with Cl, CO and an adatom, a finer k-mesh than the energies' moved an energy of adsorption by up to 0.02 eV (0.9%), a wider cell (where the site was the same) by 0.010 eV (0.5%), and more held layers by 0.007 eV (0.4%), where the percentages are of those energies' mean size.", "method": "Plane-wave PAW DFT in our DFT code. rev-vdW-DF2 made the structures and vibrations, from starts that learned potentials proposed, and r²SCAN+rVV10, optB88-vdW and RPBE are single points on those structures. optB88-vdW is close kin to rev-vdW-DF2, so their agreement shows little. RPBE has no dispersion, so it binds large fragments too weakly, to the slab and to each other. A star marks what is adsorbed. Energies are electronic, with no zero-point energy unless they say so. PET-MAD ran with D3 dispersion. The slab is Mo66, with its lowest 30 atoms held, in a cell of 1.11 nm² by 27.5 Å, with a dipole correction. Its k-mesh is 2×2 shifted for structures and 3×3 for energies, which are extrapolated from a Gaussian smearing of 0.2 eV. Each energy had a search for lower electronic states. rev-vdW-DF2's also tested for a magnet, and the other methods have spin only where it found one. In a bond or a structure the slab's atoms are marked (s) and the layer's (l), and z is from the slab's highest atom under the layer alone. Atoms count as bonded within 1.22 times the sum of their covalent radii plus 0.1 Å, and hollows of different stacking aren't told apart. Wavenumbers are with the slab held still, so by the reduced mass the stretch of a bond to one of its atoms is too low, by up to about half where that atom is much the lighter. The layer is held still too, so the stretch of a heavy atom's bond to one of its light atoms can be several times too low. The layer's copies are spectators, and whatever the equation names is added to them. Every structure has that same count, which stay whole on the slab but are arranged anew, and its energy is taken against the layer alone, as its own search arranged it, which needn't be the lowest way. What is added can squeeze the spectators into the rest of a small cell, which can cost more than on a wide face at this coverage. Only a metal atom that is added, bare or in a complex, may bond to spectators, and not if one of its ligands is their like. Any other bond to one counts as another species, and so as another step. Whether such a layer would form, or last at a process's temperature, isn't tested here.", "the_layer_alone_in_rev-vdW-DF2": {"copies_by_their_bonds": {"C to 2 Mo": 6, "C to 3 Mo": 2}}, "known_errors": ["Against 9 binding energies of H, O and small molecules on Ru, Rh and Ir, derived from measurements, the mean absolute error was 0.33 eV (29% of the mean size) in rev-vdW-DF2, 0.49 (43%) in r²SCAN+rVV10, 0.33 (29%) in optB88-vdW and 0.29 (25%) in RPBE. In rev-vdW-DF2, all of them were too strong. RPBE's error is mostly that of NH₃ and two alkanes, which it binds too weakly or not at all. In rev-vdW-DF2, 7 differences between them of over 0.2 eV (0.61 on average) were 25% off, and 100% had the right sign. So rev-vdW-DF2 missed our pass mark (0.2 eV and 25%, with differences under 50% off and 85% right in sign). Trends between faces are barely tested. No measured case had a halogen, a precursor or a large ligand, or was on Mo or a compound.", "In all 26 whole reactions that were checked against tabulated enthalpies (of metal halides, carbonyls and RuO₄), all four methods put the way from the gaseous precursor to the film too far uphill, by a mean 1.6 to 1.9 eV a molecule (47% to 57% of the mean size). Their spread doesn't show this error, and how it's shared among the steps is unknown.", "That check is of clean faces. Among spectators only two values were checked, water's binding among O on Ru and CO's barrier to burning among O on Rh (with 0.44 of a layer, against the measured 0.5), and the mean absolute error was 0.18 eV (20% of the mean size) in rev-vdW-DF2, 0.33 (37%) in r²SCAN+rVV10, 0.18 (21%) in optB88-vdW and 0.27 (30%) in RPBE. These are too few for a pass.", "A lower arrangement may exist. A fragment that is no step's reactant has seldom had such a start.", "Of 161 random states and tops on covered faces, a search twice as long from another seed found one lower by over 0.1 eV for 29 (18%), by 1.12 eV at most, and only a higher one for 25. It found one for 1 of the 2 that had none.", "In 14 random cases with no spin in the narrower cells, VASP's r²SCAN+rVV10 gave the saddles' heights over their two ends within 0.008 eV of this program's on average (1.0% of their mean size), and 0.04 eV at worst."], "search": "The learned potential PET-MAD relaxed 56 starts, and then 32 changes to the lowest. The starts brought the free molecule down onto the layer or into a hole in it, or took its poses from the clean face, so a lower form may lie behind a barrier. Some were set aside, as it broke up (7 starts); it bonded to a spectator (4 starts). Another learned potential relaxed the lowest again. DFT relaxed 7 of the proposed structures.", "reaction": "Al(CH3)3(g) → Al(CH3)3*", "its_energy_eV": {"covered": {"rev-vdW-DF2": -0.61, "r²SCAN+rVV10": -0.7, "optB88-vdW": -0.76, "RPBE": 0.18, "range": "0.94 eV, 167% of their mean size (0.15 eV without RPBE)", "signs": "differ, but only by RPBE's"}, "clean": {"rev-vdW-DF2": -2.46, "r²SCAN+rVV10": -2.84, "optB88-vdW": -2.37, "RPBE": -1.29}}, "rise_from_the_clean_face_eV": {"rev-vdW-DF2": 1.85, "r²SCAN+rVV10": 2.14, "optB88-vdW": 1.61, "RPBE": 1.47, "range": "0.67 eV, 38% of their mean size (0.53 eV without RPBE)", "signs": "agree"}, "entrance": "PET-MAD pressed the molecule through the layer onto the slab and lifted it off in several ways, and DFT relaxed only the highest point of the lowest one or two, with the height of its centre held and springs that keep its bonds from stretching far, which can raise it. A point whose layer then moved by over 0.8 Å is passed over, so the easiest way in may be lower. It lay 4.9 Å from the slab, and at -0.19 eV against the free molecule in rev-vdW-DF2. So no clear barrier over the gas was seen, but the potential may hide one further in.", "in_rev-vdW-DF2": {"bonded": "it lies clear of the slab", "bonded_on_the_clean_face": "Al to 4 Mo; C to 1 Mo (×2)", "bonds_to_the_slab_Å": "none, and the nearest contact is 3.49 Å", "own_bonds_Å": {"Al1–C2": 1.98, "Al1–C6": 1.97, "Al1–C10": 1.98}, "bader_charge_e": -0.03, "bader_charges_e": {"Al1": 2.26, "C2": -0.71, "C6": -0.71, "C10": -0.71}, "work_function_eV": {"the_layer_alone": 3.82, "with_it": 4.17}, "wavenumbers_cm-1": "32 52 58 77 97 106 111 125 146 165 177 180 503 556 562 565 620 628 684 720 724 1172 1174 1187 1393 1394 1397 1403 1407 1409 2891 2916 2917 2955 2972 2975 2982 2996 2997", "to_the_nearest_spectators_Å": ["H13–H(l) 2.29", "H3–H(l) 2.33", "H7–H(l) 2.52"], "structure_Å": "Al1 0.00 0.00 4.01; C2 -1.80 0.14 3.20; H3 -1.85 -0.27 2.17; H4 -2.54 -0.43 3.80; H5 -2.17 1.18 3.15; C6 0.61 1.42 5.23; H7 0.30 2.43 4.91; H8 1.71 1.43 5.36; H9 0.19 1.27 6.24; C10 0.87 -1.77 4.09; H11 1.98 -1.71 4.11; H12 0.58 -2.30 5.02; H13 0.59 -2.43 3.26; H(l) 1.64 -2.81 1.25; H(l) -1.85 -2.53 1.58; H(l) -0.16 3.35 2.62"}, "notes": ["Al(CH3)3* is bound differently on the clean face (Al to 4 Mo; C to 1 Mo (×2)), so the two faces' values are of unlike states."], "doubts": ["Some of these results are doubtful; see the notes after them."], "notes_on_the_results": {"doubts": ["On PET-MAD 7 of 56 starts of Al(CH3)3* broke up, so it may split where it reaches the slab, as most of those starts put it in a ready hole in the layer. Its state is only the lowest that stayed whole.", "In rev-vdW-DF2 1 of 5 starts of Al(CH3)3* on the clean face didn't stay as they were. The lowest of those became Al(CH3)2* + CH3*, 0.77 eV below the given state, which may be short-lived."]}, "run_times": ["a search for a fragment's layers with the learned potential PET-MAD (138 atoms): 4,027 s on 16 vCPUs (AMD EPYC).", "anneals by molecular dynamics, and relaxations with a learned potential, and not DFT (98 atoms): 57 s on one shared H100.", "relaxations with a learned potential, and not DFT, 2 runs (98 to 111 atoms): 2 to 3 s each on one shared H100.", "rev-vdW-DF2 relaxation of a slab in our DFT code, 11 runs (98 to 111 atoms): 101 to 397 s each on 16 vCPUs (AMD EPYC, Intel Xeon).", "rev-vdW-DF2 single point on a slab in our DFT code, with a search for lower electronic states, 7 runs (98 to 111 atoms): 35 to 587 s each on 16 vCPUs (AMD EPYC, Intel Xeon).", "a search for a fragment's poses with the learned potential PET-MAD (79 atoms): 690 s on 16 vCPUs (AMD EPYC).", "a search for a fragment's poses among spectators with the learned potential PET-MAD (111 atoms): 999 s on 16 vCPUs (AMD EPYC).", "r²SCAN+rVV10 single point on a slab in our DFT code, with a search for lower electronic states, 4 runs (98 to 111 atoms): 206 to 469 s each on 16 vCPUs (AMD EPYC, Intel Xeon).", "optB88-vdW single point on a slab in our DFT code, with a search for lower electronic states, 4 runs (98 to 111 atoms): 56 to 136 s each on 16 vCPUs (AMD EPYC, Intel Xeon).", "RPBE single point on a slab in our DFT code, with a search for lower electronic states, 4 runs (98 to 111 atoms): 58 to 256 s each on 16 vCPUs (AMD EPYC, Intel Xeon).", "rev-vdW-DF2 force constants of an adsorbate by finite differences in our DFT code, 3 runs (111 atoms): 1,093 to 1,208 s each on 16 vCPUs (Intel Xeon).", "rev-vdW-DF2 relaxation with a molecule's height held in our DFT code, with the learned potential PET-MAD choosing the steps, 2 runs (111 atoms): 93 to 332 s each on 16 vCPUs (AMD EPYC, Intel Xeon)."]}